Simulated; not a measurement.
{"formula": "BaNiCo2F8", "space_group": "P-1", "property": "magnetic ordering temperature, exchange couplings and magnons", "method": {"name": "r²SCAN+U (U = 2.4 eV on Ni and 2.3 eV on Co) fit to collinear orders' energies, with a classical Monte Carlo", "program": "The DFT code and UppASD 6.0.2", "known_error": "On oxides and fluorides with a U it was mostly too low, and came within a quarter of the measured ordering temperature for 7 of 9 in our first test but only 1 of 11 in a second, where it gave 0.1 to 2 times the measured one, and it was far too high for a ferromagnetic iodide."}, "notes": ["The couplings are from the energies of collinear orders, with the relaxed crystal held. 27 runs were made, in cells of up to 24 atoms. The k-meshes have 30 to 60 points.", "The magnons are from linear spin-wave theory without anisotropy.", "The Curie–Weiss temperature is much rougher than an ordering temperature, and can have the wrong sign where couplings compete.", "A coupling's neighbours are the number of such pairs that an atom of its first site has, on average.", "With a U the couplings and magnons may still be too strong. Classical spins order too low, which can hide that in the temperature.", "The remaining notes are on the crystal's structure and ground state.", "In our tests on five chlorides and bromides, the gap in r²SCAN with a U was up to 1.5 eV too narrow. We have tested no fluoride, whose gap may be several eV too narrow.", "r²SCAN+U can choose the wrong magnetic order, or give one to a crystal that really has none."], "values": {"neel_temperature_K": 28, "mean_field_temperature_K": 55, "curie_weiss_temperature_K": -35, "model_keeps_the_order": true, "magnon_bandwidth_meV": 18, "fastest_magnon_speed_km_per_s": 1.3, "slowest_magnon_speed_km_per_s": 0.49, "mean_spins_with_what_they_induce_μB": {"Ni": 2.0, "Co": 3.0}, "chief_couplings": [{"pair": "Co–Co", "distance_Å": 2.99, "neighbours": 1, "spins": "parallel", "J_meV": 2.74}, {"pair": "Co–Co", "distance_Å": 4.47, "neighbours": 2, "spins": "parallel", "J_meV": -0.16}, {"pair": "Co–Co", "distance_Å": 4.78, "neighbours": 1, "spins": "opposed", "J_meV": -0.49}, {"pair": "Co–Co", "distance_Å": 5.07, "neighbours": 1, "spins": "parallel", "J_meV": -0.26}, {"pair": "Co–Co", "distance_Å": 5.7, "neighbours": 1, "spins": "parallel", "J_meV": -0.04}, {"pair": "Co–Co", "distance_Å": 6.5, "neighbours": 2, "spins": "parallel", "J_meV": -0.1}, {"pair": "Ni–Co", "distance_Å": 3.5, "neighbours": 2, "spins": "opposed", "J_meV": -1.08}, {"pair": "Ni–Co", "distance_Å": 3.58, "neighbours": 2, "spins": "opposed", "J_meV": -2.22}, {"pair": "Ni–Co", "distance_Å": 3.66, "neighbours": 2, "spins": "opposed", "J_meV": -1.22}, {"pair": "Ni–Co", "distance_Å": 3.85, "neighbours": 2, "spins": "opposed", "J_meV": -4.84}, {"pair": "Ni–Ni", "distance_Å": 6.5, "neighbours": 2, "spins": "parallel", "J_meV": -0.18}]}, "structure": {"cell": {"a": 4.466, "b": 4.938, "c": 7.733, "alpha": 94.24, "beta": 93.21, "gamma": 92.62}, "sites": [["Ba", "1a", 0, 0, 0], ["Ni", "1b", 0, 0, 0.5], ["Co", "2i", 0.4807, 0.5303, 0.6927], ["F", "2i", 0.1384, 0.2361, 0.3182], ["F", "2i", 0.1827, 0.2318, 0.7131], ["F", "2i", 0.3369, 0.7326, 0.4866], ["F", "2i", 0.454, 0.7275, 0.9175]], "relaxed_in": "r²SCAN+U (U = 2.4 eV on Ni and 2.3 eV on Co)", "starting_structure": "a calculated one from the Alexandria database"}, "ground_state": {"method": "r²SCAN+U", "program": "dft", "energy_above_hull_meV_per_atom": 107, "magnetic_order": "antiferromagnetic"}, "notes_on_the_results": {"notes": ["They are fitted to E = −Σ J e·e over pairs of unit vectors, so a positive J favours parallel spins. There are 16 couplings, out to 6.5 Å, which take in those of longer bonds. Of the couplings, 5 are too small to tell from none, and taken as none. The fit has no separate term for 2 bonds within that reach, the shortest at 5.66 Å, so their couplings are either missing or taken in by others. The fit misses the energies by 0.01 meV per spin, where those energies span 13 meV per spin.", "All of one atom's couplings add up to: Ni +18.3, Co +11.7 meV. In such a sum each counts as positive where it favours this order. In the model, parallel spins lie 13 meV per spin above this order, with the structure held.", "In the model this order is stable against every small turn, so no spiral, canting or other order lies lower.", "With the same couplings, quantum spins that all had one S would have mean-field and Curie–Weiss temperatures (S + 1)/S times as large as these classical ones. But the model's moments differ in size, and if the real spins do too, no such factor holds."]}, "run_times": {"this_property": ["r²SCAN+U single point, 24 runs (24 atoms, spin-polarised): from 12 s (32 k-points) to 38 s (36 k-points) on 16 vCPUs (AMD EPYC), summing to 7.7 min.", "r²SCAN+U single point, 3 runs (12 atoms, 60 k-points, spin-polarised): 24 to 38 s each on 4 vCPUs (AMD EPYC), summing to 89 s.", "UppASD, classical Heisenberg Monte Carlo temperature scan with the model's ground state and spin waves (6 spins and 34 couplings per cell, supercells of some thousands of spins): 29 s on 16 vCPUs (AMD EPYC).", "Together these used 2.3 vCPU-hours."]}}